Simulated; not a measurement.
{"formula": "AlNb4Te4Se4", "space_group": "F-43m", "property": "effective masses", "method": {"name": "r²SCAN+rVV10 without spin–orbit coupling or phonons, as the bare bands' conductivity masses, averaged over each edge's carriers at 300 K", "program": "The DFT code and BoltzTraP2 26.3.1", "known_error": "We have no test on magnets or on bands as narrow as its holes', whose masses depend strongly on the functional, and whose real carriers often hop as small polarons."}, "notes": ["The distance to the next band is the least at one k-point, among the states within 0.1 eV of the edge.", "The masses are averaged over magnetic domains.", "A density-of-states mass is that of one band with both spins which would hold as many carriers.", "Spin–orbit coupling on its heavy atoms can change the masses markedly.", "The moments are held in their order, which a real crystal may have lost at 300 K. Another order, even of nearly the same energy, can halve or double a heavy mass.", "Coordinates of k are in the reciprocal axes of the conventional cell.", "The remaining notes are on the crystal's structure and ground state.", "r²SCAN+rVV10 can choose the wrong magnetic order, or give one to a crystal that really has none."], "caution": "Some of these results are doubtful; see the notes after them.", "values": {"electron_mass_mₑ": 2.5, "electron_density_of_states_mass_mₑ": 2.5, "effective_density_of_conduction_states_at_300_K_per_cm3": 9.7e+19, "conduction_bottom_at": "X", "distance_to_the_next_conduction_band_of_its_spin_eV": 0.23, "distance_to_the_conduction_bottom_of_the_other_spin_eV": 0.12, "hole_mass_mₑ": 6.2, "hole_density_of_states_mass_mₑ": 6.3, "effective_density_of_valence_states_at_300_K_per_cm3": 4e+20, "valence_top_at": "near k = (0.29, 0.29, 0)", "distance_to_the_next_valence_band_of_its_spin_eV": 0.3, "distance_to_the_valence_top_of_the_other_spin_eV": 0.18}, "structure": {"cell": {"a": 10.976}, "sites": [["Al", "4a", 0, 0, 0], ["Nb", "16e", 0.4024, 0.4024, 0.4024], ["Te", "16e", 0.1353, 0.1353, 0.1353], ["Se", "16e", 0.63, 0.63, 0.63]], "relaxed_in": "r²SCAN+rVV10", "starting_structure": "a calculated one, made by putting other elements into a structure from the Materials Project or the Crystallography Open Database and relaxing it with the learned potential PET-OMat"}, "ground_state": {"method": "r²SCAN+rVV10", "program": "dft", "energy_above_hull_meV_per_atom": 0, "magnetic_order": "ferromagnetic", "kind_of_order_is_decided_in_this_method": false}, "notes_on_the_results": {"notes": ["The gap of these bands, 0.39 eV, is well under HSE06's, 0.90, but HSE06 can overstate the gaps of such compounds, so either may be the nearer.", "The real crystal may be a metal, without these band edges.", "The remaining notes are on the crystal's structure and ground state.", "The magnetic order is undecided, since the orders that were compared may have ended in different structures or states.", "In its magnetic order, a distortion strains the crystal by up to 1.3% and shifts atoms by up to 0.10 Å, which is averaged out in the structure that is given.", "In r²SCAN+rVV10, a gap as narrow as this crystal's is often half the real one, or less."]}, "run_times": {"this_property": ["r²SCAN+rVV10 single point with band energies, 6 runs (13 atoms, 128 k-points, spin-polarised): from 19 s (bands at 1 k-point) to 2.3 min (bands at 320 k-points) on 16 vCPUs, summing to 6.1 min.", "BoltzTraP2, band interpolation and Boltzmann transport (13 atoms, 14 bands, 168 irreducible k-points): 7 s on 4 vCPUs (AMD EPYC).", "Together these used 98 vCPU-minutes."]}}